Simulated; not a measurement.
{"formula": "Ca2NiC4", "space_group": "Ibam", "property": "orbital make-up of the electronic states", "method": {"name": "r²SCAN, with Löwdin's projections of the states", "program": "our DFT code", "known_error": "In our tests on 61 crystals, our DFT code and VASP agreed within 0.05 eV on a centre and 1 point on a share nine times in ten, but another choice of orbitals often changes a share by 10 to 60% of itself, and typically moves a centre by 0.1 eV, or by 0.3 for an early metal's d and 0.7 for a metal's p."}, "notes": ["Our DFT code projects the states on free atoms' orbitals, made orthogonal by Löwdin's method, and our own script averages over energy, so counts and shares are approximate.", "A shell's centre is the mean energy of the middle 80% of its filled states, over all its element's atoms, and its marks are the means around their 10% and 90% points. Its count includes its share of the bonds, so a formally empty shell has one too.", "Energies are from the valence-band top, and states are counted down to −12 eV, or −17 for C 2p. A shell may have gaps between its marks, so its centre is a mean and needn't be a level. Weight in a distant band can pull a mark far out, and the centre too.", "The shares of the highest filled and the lowest empty state are means over any states that are degenerate with them. Those within 0.3 eV can differ, since a flatter band nearby can outweigh that state.", "The rest of the states lies in shells that aren't named, such as most elements' outer s, or in no orbital, as between the atoms. Most metals' empty p shells aren't projected on, so their neighbours' counts and shares take in part of that weight.", "The empty d shell of Ca is projected on for the shares, and not for the counts.", "The d shell of Ca is wide enough to take in part of the neighbours' states, so its weight in the filled states can be too high.", "The remaining notes are on the crystal's structure and ground state.", "In an intermetallic compound, boride, carbide or silicide of a transition metal, the gap in r²SCAN can be too wide as well as too narrow."], "values": {"filled_shells": {"Ni 3d": {"electrons_per_atom": 8.8, "centre_eV": -2.06, "lower_mark_eV": -4.9, "upper_mark_eV": -0.9}, "C 2p": {"electrons_per_atom": 3.4, "centre_eV": -4.8, "lower_mark_eV": -9.8, "upper_mark_eV": -1.9}}, "shares_within_0.3_eV_of_the_valence_band_top_percent": {"Ni 3d": 55, "C 2p": 21, "Ca 3d": 10, "the rest": 14}, "shares_within_0.3_eV_of_the_conduction_band_bottom_percent": {"C 2p": 44, "Ca 3d": 30, "Ni 3d": 18, "the rest": 7}, "shares_of_the_highest_filled_state_percent": {"Ni 3d": 59, "C 2p": 19, "Ca 3d": 11, "the rest": 11}, "shares_of_the_lowest_empty_state_percent": {"C 2p": 54, "Ca 3d": 33, "Ni 3d": 7, "the rest": 7}}, "structure": {"cell": {"a": 7.422, "b": 10.429, "c": 5.068}, "sites": [["Ca", "8j", 0.1736, 0.3575, 0], ["Ni", "4a", 0, 0, 0.25], ["C", "8j", 0.1684, 0.6293, 0], ["C", "8j", 0.17, 0.0859, 0]], "relaxed_in": "r²SCAN", "starting_structure": "a calculated one from the Alexandria database"}, "ground_state": {"method": "r²SCAN", "program": "our DFT code", "energy_above_hull_meV_per_atom": 111, "magnetic_order": "none"}, "run_times": {"this_property": ["Our DFT code, r²SCAN single point with density of states, 2 runs (14 atoms, 7×7×7 k-mesh, 13×13×13 k-mesh for the density of states): 22 to 26 s each on 16 vCPUs (AMD EPYC).", "Of these, the runs added for the analysis of the shells (methods run: r²SCAN) used 5.9 vCPU-minutes.", "Of these, the runs added for the analysis of the band edges (methods run: r²SCAN) used 6.9 vCPU-minutes.", "A calculation may also rest on runs that weren't added for it."]}}